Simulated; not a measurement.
{"formula": "Mg3MoH6", "space_group": "R-3", "property": "Bader charges", "method": {"name": "r²SCAN, with Bader's analysis of the density", "program": "our DFT code", "known_error": "In our tests on over 100 crystals, our DFT code's and VASP's mean charges of an element differed by 0.01 e in the median, and by about 0.3 e at most, in perchlorates, where our DFT code's match a calculation with all the electrons."}, "notes": ["Sites are numbered by element in the order of the structure's list, and are given only where an element's atoms differ by 0.05 e or more.", "A Bader charge is not an oxidation state: in a salt it's usually smaller, and in an alloy it also counts how the atoms share the space.", "Our own script averages the atoms' charges, and gives any maximum of the density on a bond between two like atoms of a non-metal or metalloid to those atoms.", "The remaining notes are on the crystal's structure and ground state.", "The gap in r²SCAN is typically 20 to 30% too narrow, by our tests."], "structure": {"cell": {"a": 8.248, "c": 9.653}, "sites": [["Mg", "18f", 0.045, 0.2541, 0.2086], ["Mo", "3a", 0, 0, 0], ["Mo", "3b", 0, 0, 0.5], ["H", "18f", 0.0296, 0.2094, 0.408], ["H", "18f", 0.0388, 0.2016, 0.8955]], "relaxed_in": "r²SCAN", "starting_structure": "a calculated one from the Alexandria database"}, "values": {"mean_charges_e": {"Mg": 1.65, "Mo": 0.11, "H": -0.85}, "charges_of_unlike_sites_e": {"Mo1": -0.02, "Mo2": 0.25}, "mean_basin_volumes_Å3": {"Mg": 5.8, "Mo": 20.9, "H": 9.4}}, "ground_state": {"method": "r²SCAN", "program": "our DFT code", "energy_above_hull_meV_per_atom": 62, "magnetic_order": "none"}, "run_times": {"this_property": ["Our DFT code, r²SCAN single point with Bader charges (20 atoms, 250 k-points): 6 s on 16 vCPUs (Intel Xeon)."]}}